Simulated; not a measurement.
{"formula": "HgZnS2", "space_group": "Pmc2_1", "property": "lattice thermal conductivity", "of": {"temperature_K": 300}, "method": {"name": "the phonons' Boltzmann equation with three-phonon, four-phonon and isotope scattering, and wave-like tunnelling between branches, on forces from r²SCAN", "program": "The DFT code, phono3py 4.13 and FourPhonon 1.3, with our own scripts for the force constants", "known_error": "In our test of r²SCAN near 300 K on 44 crystals that are bonded in three dimensions, it lay typically 13% above single crystals' measured values and 50% above polycrystals', and one in ten was off by a factor of 2."}, "notes": ["Hg and Zn are ordered here on sites with like surroundings, over which a real sample may mix them at random. The conductivity is the ordered model's. Scattering by disorder is left out, so the disordered alloy's may be several times lower, above all where it mixes unlike masses.", "The conductivity is a mean over directions, for the perfect lattice as it is at 0 K, whether or not that survives to this temperature.", "The force constants were fitted to the forces in 178 randomly displaced supercells, with Born charges found by perturbation theory with r²SCAN.", "The strongest bonds set the cubic forces' share, which says little of a loosely held atom.", "The carriers' medians are weighted by the heat that each mode carries, and that of the free path needn't be the product of the other two. These medians follow whichever modes still carry the heat, so more scattering can raise them.", "The carriers' speed along a direction is only its part that way, and the figures that name no direction are of the mean.", "Branches are counted from the lowest at each wavevector.", "The phonons' mesh has 1,377 wavevectors, and a listed mode's share of the heat is that of all its equivalent wavevectors together. The modes nearest Γ also stand for the longer waves that the mesh misses, so their shares, and those of the lowest frequencies, depend on the mesh. The four-phonon rates are sampled at random, so the lifetime and share of a mode that is scattered mostly that way can be far off.", "Tunnelling between branches is in the conductivity, and is left out of the shares of the heat and of the medians.", "Wavevectors q are in the reciprocal axes of the conventional cell.", "The values leave out spin–orbit coupling."], "caution": "The crystal's structure or ground state is in some doubt; see the notes after the results.", "structure": {"cell": {"a": 3.951, "b": 6.954, "c": 6.565}, "sites": [["Hg", "2a", 0, 0.1729, 0], ["Zn", "2b", 0.5, 0.3378, 0.4914], ["S", "2a", 0, 0.1808, 0.3885], ["S", "2b", 0.5, 0.3565, 0.847]], "relaxed_in": "r²SCAN", "starting_structure": "a calculated one from the Alexandria database"}, "values": {"conductivity_W_per_m_K": 1.8, "conductivity_by_axis_W_per_m_K": {"a": 2.7, "b": 1.0, "c": 1.5}, "isotopically_pure_conductivity_W_per_m_K": 1.8, "conductivity_in_100_nm_grains_W_per_m_K": 1.3, "conductivity_by_axis_within_one_100_nm_grain_W_per_m_K": {"a": 2.2, "b": 0.75, "c": 1.0}, "frequency_below_which_heat_is_carried_in_100_nm_grains_cm-1": {"50%": 68, "90%": 137}, "percent_of_heat_by_the_lowest_three_branches_in_100_nm_grains": 29, "lattice_thermal_diffusivity_mm2_per_s": 1.0, "isochoric_heat_capacity_MJ_per_m3_K": 1.7, "heat_carriers": {"median_free_path_nm": 11, "median_speed_km_per_s": 1.7, "median_lifetime_ps": 7.4, "percent_of_heat_capacity_that_carries_half_the_heat": 2.1}, "heat_carriers_along_the_best_direction": {"median_speed_km_per_s": 1.7, "median_lifetime_ps": 4.8, "percent_of_heat_capacity_that_carries_half_the_heat": 2.2}, "heat_carriers_along_the_worst_direction": {"median_speed_km_per_s": 1.0, "median_lifetime_ps": 13, "percent_of_heat_capacity_that_carries_half_the_heat": 0.3}, "frequency_below_which_heat_is_carried_cm-1": {"50%": 46, "90%": 130}, "percent_of_heat_by_frequency_cm-1": {"0 to 20": 26, "20 to 40": 21, "40 to 60": 10, "60 to 80": 12, "80 to 100": 9, "100 to 120": 8, "120 to 140": 8, "140 to 160": 3, "over 160": 4}, "percent_of_heat_by_branch": {"1": 17, "2": 18, "3": 7, "4": 7, "5": 5, "6": 2, "7 to 24": 44}, "modes_that_carry_the_most_heat": [{"branch": 1, "at": "q = (0, 0, 1/9)", "equivalent_wavevectors": 2, "frequency_cm-1": 9, "speed_km_per_s": 1.6, "lifetime_ps": 280, "percent_of_heat": 2.9}, {"branch": 1, "at": "q = (1/17, 0, 1/9)", "equivalent_wavevectors": 4, "frequency_cm-1": 14, "speed_km_per_s": 1.8, "lifetime_ps": 110, "percent_of_heat": 2.3}, {"branch": 2, "at": "q = (0, 0, 1/9)", "equivalent_wavevectors": 2, "frequency_cm-1": 10, "speed_km_per_s": 1.7, "lifetime_ps": 190, "percent_of_heat": 2.2}, {"branch": 2, "at": "q = (1/17, 0, 0)", "equivalent_wavevectors": 2, "frequency_cm-1": 9, "speed_km_per_s": 1.8, "lifetime_ps": 200, "percent_of_heat": 2.1}, {"branch": 1, "at": "q = (1/17, 0, 0)", "equivalent_wavevectors": 2, "frequency_cm-1": 9, "speed_km_per_s": 1.9, "lifetime_ps": 180, "percent_of_heat": 2.1}, {"branch": 4, "at": "q = (0, 0, 1/9)", "equivalent_wavevectors": 2, "frequency_cm-1": 25, "speed_km_per_s": 3.9, "lifetime_ps": 29, "percent_of_heat": 1.9}, {"branch": 2, "at": "q = (0, 1/9, 1/9)", "equivalent_wavevectors": 4, "frequency_cm-1": 17, "speed_km_per_s": 2.1, "lifetime_ps": 60, "percent_of_heat": 1.8}, {"branch": 2, "at": "q = (0, 1/9, 0)", "equivalent_wavevectors": 2, "frequency_cm-1": 12, "speed_km_per_s": 2.1, "lifetime_ps": 100, "percent_of_heat": 1.7}], "heat_capacity_weighted_anharmonic_linewidth_percent_of_frequency": 2.8, "cubic_forces_at_classical_thermal_displacements_percent_of_harmonic": 24, "four_phonon_percent_of_heat_carrying_phonons_scattering": 27, "tunnelling_percent_of_conductivity": 6}, "ground_state": {"method": "r²SCAN", "program": "dft", "energy_above_hull_meV_per_atom": 29, "magnetic_order": "none"}, "notes_on_the_results": {"notes": ["The conductivity would be 57% higher without four-phonon scattering, and 1% lower in the relaxation-time approximation. The rise without four-phonon scattering is more than those collisions' share suggests, partly since it rests on modes with little other scattering, which are sampled coarsely.", "Our own correction for the longest sound waves, which phono3py's mesh samples poorly, gives 10% of the conductivity.", "The grains' walls are taken to scatter every phonon. The conductivity in grains includes 0.10 W/(m K) of tunnelling, which was calculated again with the walls' scattering added to the modes' widths. The values by axis within one grain include tunnelling.", "Tunnelling isn't calculated again for the mean values without four-phonon scattering and with one isotope of each element, but is held at 0.10 W/(m K).", "By the fitted force constants, the lowest optical mode at Γ is 25 cm⁻¹, moving the atoms mostly along a, with 94% of its kinetic energy on Hg; and the lowest mode of the waves that double the cell, at q = (0, 1/2, 0), is 24 cm⁻¹, moving the atoms mostly along a, with 83% of its kinetic energy on Hg. Under 40 cm⁻¹ the fit can be off by tens of cm⁻¹, and can hide a weak instability. A mode can be low because its atoms are heavy, so these shares needn't show which atom is held most loosely.", "A separate calculation of its harmonic spectrum, by frozen waves, found no imaginary mode at its own wavevectors.", "The remaining notes are on the crystal's structure and ground state.", "Without spin–orbit coupling, a narrow gap in r²SCAN of a compound of Sb, Te, Hg or Tl can be too wide as well as too narrow."]}, "run_times": {"this_property": ["Drawing of randomly displaced supercells: 2 s on 4 vCPUs (AMD EPYC).", "r²SCAN single point, 92 runs: from 7 s (40 atoms, 2×2×2 k-mesh) to 19 s (40 atoms, 3×3×3 k-mesh) on 16 vCPUs (AMD EPYC), summing to 16 min.", "r²SCAN single point, 90 runs: from 12 s (24 atoms, 12 k-points) to 30 s (32 atoms, 12 k-points) on 4 vCPUs (AMD EPYC), summing to 30 min.", "r²SCAN DFPT permittivity and Born charges with their ground state (8 atoms, 128 k-points, 686-point k-mesh for the density and further k-points of its own for the field's response): 1.9 min on 16 vCPUs (AMD EPYC).", "phono3py and FourPhonon, phonon Boltzmann transport with three-phonon scattering and randomly sampled four-phonon processes, after a fit of force constants to given forces (8 atoms, 1,377 three-phonon q-points): 2.9 min on 16 vCPUs (AMD EPYC).", "Together these used 7.6 vCPU-hours."]}}